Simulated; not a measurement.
{"material": "amorphous SiO₂/largely crystalline HfO₂ with an oxide layer of 75% Ge and 25% Pa", "family": "dipole layers between amorphous silica and largely crystalline hafnia", "design": {"dopant": "Pa", "codopant": "Ge", "share": 75}, "added_cations_1e14_per_cm2": {"Ge": 5.44, "Pa": 1.81}, "method": "Learned potentials made this structure. NEP89 quenched the two films, and PET-MAD relaxed them, and then, with every mass set to 25 u, melted the middle of the stack at 5000 K, held it at 3200 K for 4.5 ps, cooled it to 1400 K in 9 ps and then to 100 K, and relaxed it. r²SCAN at 500 eV (PAW, Γ point, dipole correction) then relaxed it for up to 12 steps, towards 0.12 eV/Å. Atoms tagged 0 stayed where the potentials put them, and those tagged 2 moved as one body. The undoped stacks' and crystalline oxides' values were calculated beforehand in the DFT code, with the same PAW files. A threshold shift is the vacuum step of a blank, which is the same stack with a layer of HfO₂, less this stack's.", "check_against_measurements": "This method missed its check: for six elements, differences between mean shifts were 0.32 V off, where 0.25 was allowed and predicting no change gives 0.44. That supports a large change's direction, and not its size. The other quantities are unchecked. No measured shift was compared for Ge. No measured shift was compared for Pa.", "limits": "There is no silicon channel, gate metal or fixed charge, and the layer was put at the interface by hand. The potentials have no explicit long-range electrostatics. PET-MAD's energies favour large dipoles more than r²SCAN's do, so it probably exaggerates differences between layers. The slab's free faces can set its gap. The melt's height is fixed by an assumed volume for each oxide, which the added thickness mostly repeats.", "note": "This is one small glass. Its step scatters from glass to glass by 0.6 to 1.2 V, depending on the layer, so only the mean of many is a prediction. A state's shares are as the DFT code divides it among the atoms, and another division would give other shares.", "zero_of_the_shifts": "The blank only adds HfO₂ to HfO₂, which should shift nothing, yet its vacuum step lies 0.26 ± 0.05 V from that of the stack with no layer, for an unknown cause. So the zero of these shifts is unsure by about that much, and those from the blank were mostly more negative than the measured ones. This layer's mean shift is negative from the blank and positive from the stack with no layer, so the calculation doesn't show which way it moves a threshold.", "threshold_shift_of_all_cells_V": {"mean": -0.126, "standard_error": 0.066, "cells": 125, "mean_from_the_stack_with_no_layer": 0.135}, "r2SCAN": {"vacuum_step_hafnia_less_silica_eV": -1.42, "slab_gap_eV": 3.265, "highest_filled_state_shares": {"O": 0.91, "Si": 0.0, "Hf": 0.03, "Pa": 0.06, "Ge": 0.0}, "lowest_empty_state_shares": {"O": 0.1, "Si": 0.0, "Hf": 0.01, "Pa": 0.89, "Ge": 0.0}, "threshold_shift_V": 0.404, "largest_force_left_eV_per_angstrom": 0.104, "dopants": {"Ge": {"effective_coordination_number": 3.92, "oxygen_bond_angstrom": 1.763, "share_of_its_oxygens_on_Si": 0.42, "share_of_its_oxygens_on_Hf": 0.62}, "Pa": {"effective_coordination_number": 5.01, "oxygen_bond_angstrom": 2.161, "share_of_its_oxygens_on_Si": 0.18, "share_of_its_oxygens_on_Hf": 0.91}}, "Si_O_Si_bridges": 38, "oxygens_on_one_Si": 20, "O_O_bonds": 0}, "structure_from_the_learned_potentials": {"cell_angstrom": [10.5, 10.5, 29.0], "elements": "O Si O O O Si Si Si Si O O Si O O O O Si O O O O O O Si O Si O O O O O Si O O O O Si O O Si O O Si O Si Si O O O Si Si Si Si O Si Si O Si O O O Si Si O O O O O O O O O O Hf O O O Hf Hf Hf O O O Hf O O O O Hf Hf Hf Hf O Hf Hf O O O O O Hf Hf O O O Hf Hf Hf O O O O O O O Hf O O O O O O O Hf O O Hf Hf Hf O O Hf O O O O Hf O O O O O O Hf Pa O O O O Ge O O O O O O Ge Ge O O Ge Ge O Pa O O Ge O O", "tags": "1001110111111100000110001101011101111010101110000101000111010000011100012222111221212111111121221122212122212222111211122112121221112211221122121111111111111111111111111", "positions_angstrom": [[3.894, 0.058, 9.893], [4.524, 10.298, 5.696], [1.972, 4.996, 6.242], [5.434, 7.789, 13.227], [2.118, 5.823, 10.319], [2.926, 3.01, 11.979], [3.104, 3.962, 6.812], [0.667, 9.09, 11.595], [4.801, 0.632, 11.15], [1.377, 8.278, 10.376], [6.282, 1.163, 10.645], [5.193, 9.292, 13.715], [3.752, 1.654, 11.805], [7.2, 4.309, 10.736], [4.598, 0.019, 7.334], [3.506, 0.895, 5.032], [0.924, 6.164, 6.707], [7.426, 4.479, 6.089], [9.435, 8.549, 8.406], [1.201, 9.026, 15.723], [7.186, 7.9, 10.742], [1.912, 10.171, 6.637], [0.801, 6.593, 8.276], [9.848, 1.529, 6.04], [1.227, 8.592, 13.034], [6.001, 7.326, 9.706], [3.828, 8.836, 5.472], [6.124, 2.832, 12.911], [4.62, 3.964, 6.145], [5.974, 5.4, 12.751], [3.163, 3.485, 13.53], [0.934, 6.79, 9.843], [3.237, 8.404, 7.99], [5.086, 1.263, 15.503], [1.212, 6.971, 17.522], [3.886, 9.472, 14.654], [0.512, 8.188, 14.441], [7.57, 10.186, 7.289], [6.843, 6.335, 15.022], [2.565, 8.672, 6.516], [9.582, 8.858, 11.414], [9.697, 3.078, 6.447], [6.932, 4.187, 12.35], [4.754, 6.258, 9.964], [5.584, 6.384, 13.972], [2.15, 1.126, 5.915], [9.974, 0.565, 7.353], [9.91, 5.659, 6.323], [6.497, 2.114, 6.676], [3.511, 5.173, 9.801], [7.138, 0.727, 6.105], [7.868, 0.811, 10.994], [8.919, 4.444, 6.795], [8.658, 4.427, 8.413], [4.135, 9.626, 8.618], [7.295, 4.812, 9.187], [5.419, 8.678, 9.077], [1.234, 8.594, 17.309], [6.092, 4.233, 8.291], [5.044, 10.062, 12.31], [2.488, 2.455, 6.811], [8.942, 10.105, 8.171], [6.124, 3.7, 6.748], [1.508, 7.546, 6.033], [8.492, 1.073, 5.261], [7.109, 6.413, 8.894], [8.466, 0.084, 9.655], [9.892, 6.497, 10.344], [3.309, 4.565, 8.277], [6.03, 0.002, 5.16], [0.724, 1.404, 5.183], [3.652, 3.989, 10.906], [3.604, 2.856, 22.15], [5.354, 3.973, 22.431], [0.107, 5.383, 21.949], [5.347, 5.344, 23.9], [1.9, 9.984, 20.272], [6.672, 0.673, 16.992], [7.032, 5.394, 19.759], [7.106, 1.39, 23.54], [7.104, 0.133, 21.958], [5.673, 6.756, 20.085], [1.853, 0.093, 23.912], [4.364, 5.265, 16.547], [7.101, 8.107, 22.141], [4.852, 9.139, 20.204], [2.586, 9.409, 17.76], [0.644, 6.636, 14.779], [3.406, 0.113, 16.143], [3.776, 0.256, 19.608], [8.449, 8.722, 18.402], [0.294, 5.401, 16.299], [3.592, 5.384, 21.949], [9.183, 2.954, 18.464], [8.857, 3.971, 22.434], [8.85, 5.346, 23.901], [8.678, 6.844, 19.412], [8.804, 4.247, 20.112], [8.859, 0.094, 23.91], [5.354, 0.094, 23.914], [5.351, 9.224, 22.441], [3.588, 3.644, 19.807], [3.601, 0.132, 21.957], [3.688, 5.116, 18.536], [0.106, 2.856, 22.151], [3.597, 6.635, 23.534], [1.854, 3.974, 22.437], [0.051, 0.168, 19.838], [0.106, 0.134, 21.953], [0.1, 8.108, 22.144], [5.358, 2.536, 23.96], [1.846, 7.787, 23.964], [7.889, 0.094, 12.427], [5.432, 1.365, 20.25], [4.753, 0.132, 17.691], [3.605, 1.387, 23.54], [0.554, 3.866, 14.688], [7.115, 10.21, 18.862], [9.204, 3.785, 16.438], [1.857, 2.536, 23.968], [5.352, 7.784, 23.962], [2.47, 4.502, 16.214], [8.692, 1.57, 20.188], [7.099, 6.637, 23.53], [1.762, 4.192, 20.395], [7.097, 5.382, 21.945], [8.347, 10.273, 14.354], [8.852, 9.224, 22.437], [0.106, 1.385, 23.541], [8.338, 10.165, 16.534], [4.225, 6.072, 14.747], [9.18, 3.092, 14.584], [7.108, 2.858, 22.147], [8.847, 7.786, 23.961], [0.202, 4.555, 18.232], [3.079, 2.007, 18.953], [1.85, 9.224, 22.438], [3.599, 8.107, 22.15], [9.042, 2.007, 11.167], [2.279, 1.654, 15.581], [1.851, 5.344, 23.911], [8.855, 2.537, 23.967], [9.039, 9.374, 20.313], [0.1, 6.638, 23.534], [3.952, 7.382, 19.233], [1.292, 2.827, 11.815], [5.506, 3.858, 15.664], [6.931, 7.952, 17.42], [4.342, 7.178, 17.262], [7.411, 6.472, 16.65], [10.488, 9.193, 18.2], [5.531, 4.061, 20.326], [9.147, 6.539, 16.69], [7.548, 1.829, 15.064], [8.306, 4.174, 13.226], [1.883, 7.113, 20.152], [0.045, 1.596, 11.999], [8.856, 7.927, 10.11], [9.493, 8.717, 14.338], [6.483, 9.704, 14.622], [2.197, 3.273, 14.975], [7.092, 0.879, 20.209], [6.61, 5.292, 17.728], [0.291, 5.952, 19.757], [0.085, 1.616, 18.502], [7.369, 2.222, 17.933], [5.9, 2.548, 14.639], [9.964, 1.399, 13.711], [0.92, 0.191, 11.462]]}, "structure_after_r2SCAN": {"cell_angstrom": [10.5, 10.5, 29.0], "elements": "O Si O O O Si Si Si Si O O Si O O O O Si O O O O O O Si O Si O O O O O Si O O O O Si O O Si O O Si O Si Si O O O Si Si Si Si O Si Si O Si O O O Si Si O O O O O O O O O O Hf O O O Hf Hf Hf O O O Hf O O O O Hf Hf Hf Hf O Hf Hf O O O O O Hf Hf O O O Hf Hf Hf O O O O O O O Hf O O O O O O O Hf O O Hf Hf Hf O O Hf O O O O Hf O O O O O O Hf Pa O O O O Ge O O O O O O Ge Ge O O Ge Ge O Pa O O Ge O O", "tags": "1001110111111100000110001101011101111010101110000101000111010000011100012222111221212111111121221122212122212222111211122112121221112211221122121111111111111111111111111", "positions_angstrom": [[3.905, 0.075, 9.876], [4.524, 10.298, 5.696], [1.972, 4.996, 6.242], [5.427, 8.174, 12.966], [2.233, 6.048, 10.284], [2.939, 3.206, 11.845], [3.104, 3.962, 6.812], [0.68, 9.397, 11.357], [4.822, 0.868, 10.992], [1.364, 8.483, 10.198], [6.281, 1.412, 10.421], [5.291, 9.644, 13.596], [3.676, 1.832, 11.55], [7.246, 4.558, 10.638], [4.598, 0.019, 7.334], [3.506, 0.895, 5.032], [0.924, 6.164, 6.707], [7.426, 4.479, 6.089], [9.435, 8.549, 8.406], [1.322, 9.546, 15.445], [7.251, 7.859, 10.664], [1.912, 10.171, 6.637], [0.801, 6.593, 8.276], [9.848, 1.529, 6.04], [1.359, 9.126, 12.8], [6.074, 7.389, 9.583], [3.828, 8.836, 5.472], [6.114, 3.184, 12.719], [4.62, 3.964, 6.145], [6.023, 5.773, 12.528], [3.248, 3.607, 13.397], [0.991, 6.929, 9.811], [3.237, 8.404, 7.99], [5.161, 1.601, 15.256], [1.104, 7.489, 17.188], [3.969, 9.813, 14.5], [0.672, 8.653, 14.19], [7.57, 10.186, 7.289], [6.386, 6.67, 14.998], [2.565, 8.672, 6.516], [9.612, 9.005, 11.362], [9.697, 3.078, 6.447], [6.953, 4.521, 12.214], [4.826, 6.349, 9.831], [5.434, 6.746, 13.649], [2.15, 1.126, 5.915], [9.974, 0.565, 7.353], [9.91, 5.659, 6.323], [6.497, 2.114, 6.676], [3.562, 5.308, 9.725], [7.138, 0.727, 6.105], [7.857, 1.067, 10.821], [8.919, 4.444, 6.795], [8.658, 4.427, 8.413], [4.135, 9.626, 8.618], [7.295, 4.932, 9.079], [5.476, 8.762, 9.042], [1.316, 9.091, 17.013], [6.092, 4.233, 8.291], [5.207, 10.527, 12.274], [2.488, 2.455, 6.811], [8.942, 10.105, 8.171], [6.124, 3.7, 6.748], [1.508, 7.546, 6.033], [8.492, 1.073, 5.261], [7.116, 6.505, 8.667], [8.479, 0.176, 9.612], [9.992, 6.598, 10.4], [3.309, 4.565, 8.277], [6.03, 0.002, 5.16], [0.724, 1.404, 5.183], [3.741, 4.198, 10.869], [3.847, 3.616, 21.843], [5.597, 4.732, 22.124], [0.35, 6.142, 21.642], [5.59, 6.103, 23.593], [2.142, 10.752, 19.948], [6.766, 1.222, 16.803], [7.298, 6.108, 19.476], [7.35, 2.149, 23.234], [7.348, 0.893, 21.652], [5.969, 7.538, 19.596], [2.096, 0.853, 23.606], [4.454, 5.826, 16.137], [7.344, 8.866, 21.835], [5.019, 9.849, 19.904], [2.747, 9.716, 17.469], [0.911, 7.107, 14.483], [3.499, 0.514, 15.935], [4.029, 1.071, 19.458], [8.618, 9.38, 18.139], [0.388, 5.84, 15.929], [3.835, 6.143, 21.643], [9.372, 3.567, 18.233], [9.101, 4.731, 22.127], [9.094, 6.106, 23.594], [8.976, 7.483, 19.0], [9.045, 4.933, 19.864], [9.102, 0.854, 23.604], [5.598, 0.854, 23.607], [5.595, 9.984, 22.134], [3.834, 4.462, 19.474], [3.844, 0.892, 21.65], [3.877, 5.869, 18.152], [0.35, 3.616, 21.845], [3.841, 7.394, 23.228], [2.098, 4.734, 22.131], [0.278, 0.839, 19.53], [0.349, 0.894, 21.646], [0.343, 8.868, 21.838], [5.601, 3.296, 23.654], [2.09, 8.547, 23.658], [7.916, 0.404, 12.274], [5.687, 2.111, 20.032], [4.838, 0.645, 17.511], [3.848, 2.147, 23.234], [0.644, 4.242, 14.411], [7.232, 10.766, 18.667], [9.334, 4.06, 16.211], [2.1, 3.296, 23.661], [5.595, 8.544, 23.656], [2.555, 4.916, 15.987], [8.965, 2.221, 19.923], [7.342, 7.397, 23.223], [1.983, 4.946, 20.069], [7.34, 6.142, 21.638], [8.422, 10.625, 14.176], [9.095, 9.984, 22.13], [0.349, 2.145, 23.234], [8.459, 10.719, 16.351], [4.018, 6.347, 14.263], [9.269, 3.425, 14.375], [7.351, 3.617, 21.84], [9.091, 8.546, 23.655], [0.29, 5.16, 17.914], [3.393, 2.788, 18.671], [2.093, 9.984, 22.131], [3.843, 8.867, 21.844], [9.006, 2.293, 10.934], [2.3, 2.025, 15.486], [2.094, 6.104, 23.604], [9.098, 3.297, 23.661], [9.268, 10.054, 20.017], [0.343, 7.398, 23.228], [4.268, 8.196, 18.721], [1.304, 3.094, 11.646], [5.477, 4.198, 15.507], [7.217, 8.458, 17.08], [4.573, 7.781, 16.762], [7.493, 6.924, 16.333], [10.658, 9.828, 17.901], [5.756, 4.832, 20.029], [9.136, 6.747, 15.891], [7.578, 2.236, 14.875], [8.3, 4.538, 13.119], [2.173, 7.793, 19.637], [0.027, 1.886, 11.741], [8.924, 7.984, 10.119], [9.623, 9.118, 14.166], [6.603, 9.949, 14.501], [2.26, 3.626, 14.832], [7.331, 1.611, 19.858], [6.926, 5.744, 17.511], [0.568, 6.594, 19.406], [0.316, 2.272, 18.197], [7.483, 2.707, 17.849], [5.91, 2.937, 14.437], [10.008, 1.717, 13.478], [0.794, 0.489, 11.046]]}, "run_times": ["melt and quench of 2 cells with the learned potential PET-MAD, 64 runs (169 atoms): 3,075 to 6,263 s each on 4 vCPUs (AMD EPYC, Intel Xeon).", "r²SCAN relaxation, 128 runs (169 atoms): 196 to 2,552 s each on 16 vCPUs (AMD EPYC, Intel Xeon).", "HSE06 single point, 4 runs (169 atoms): 433 to 587 s each on 16 vCPUs (AMD EPYC)."]}